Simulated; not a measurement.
{"subject": "Diffusion of Cu in place of Si, with one Si vacancy, along the Σ3 (111)[1-10] symmetric tilt boundary of NiSi2 (fluorite)", "series": ["Vacancies, alone or with a guest, diffusing along the Σ3 (111)[1-10] symmetric tilt boundary of NiSi2 (fluorite), in which the moving element changes", "Diffusion of Cu in place of Si, with one Si vacancy, along grain boundaries of NiSi2 (fluorite), in which the boundary changes"], "method": "Plane-wave PAW r²SCAN, at a cutoff of 480 eV, with no spin–orbit coupling, zero-point energy, tunnelling or entropy. The periodic cell has 210 sites and one defect, 10.1 Å from its images. Its size is fixed, as are the atoms at its second boundary, 16.4 Å away. The perfect crystal's cell has 96 sites, and meshes that are about as dense. The perfect crystal's lowest form was also relaxed in r²SCAN in a cell of 324 sites. That changes its lowest energy by -0.11 eV in r²SCAN, and the segregation energies count from there. PBEsol and RPBE take r²SCAN's change. The perfect crystal's barriers are still the smaller cell's. A learned potential proposed the defect's forms and the hops between them, some of several atoms at once, within about 4.5 Å of the boundary. An optimiser of ours then relaxed on r²SCAN's forces the forms that might be lowest, and the forms and saddles of the lowest routes, aiming at 0.03 eV/Å, on 4 k-points and with a Gaussian smearing of 0.25 eV. Those runs had no spin. Hops in which atoms pass from site to site in a ring round the cell, or that take an antisite about half its width from the rest of the defect, were left out. Each relaxed hop was traced from end to end, in steps that move no atom by more than about 1 Å, so a short one may have no points but its ends and its top. No frequencies were calculated. Each energy is a single point on 21 k-points, with a search for lower electronic states, extrapolated from a smearing of 0.15 eV. There the program solves a few k-points and interpolates to the rest, and the search's trials take a coarser mesh. The other methods are such single points on r²SCAN's deciding structures, on 21 k-points, scaled to their own volume of NiSi2: PBEsol (360 eV, lengths × 1.0007) and RPBE (360 eV, lengths × 1.0174). Lengths, charges and moments are r²SCAN's. A route is a chain of hops that carries Cu on without end, at least partly along the named direction, and its migration barrier is its highest point over that defect's lowest form. A guest and its vacancy or extra atom travel together, within about half the cell's width, so routes on which they part are left out. Of the host's atoms only Si was sent from site to site, so forms and routes with antisites weren't sought, though any that turned up count. They could raise or lower the barrier. Each migration barrier counts from the lowest state in its own cell, so where the boundary binds the mover it can have a higher one than the crystal and still carry more.", "known_errors": "In random cases without a gap, a second search, twice as hard and on another potential, changed the easiest direction's value by 0.03 eV on average (2% of the mean value), and by over 0.1 eV in 4 of 32, and the other direction's by 0.02 eV on average (1% of the mean value), and by over 0.1 eV in 3 of 32. In tests, mostly of metals' grain boundaries, a new search in a cell of about twice the area changed the easiest direction's value by 0.15 eV on average (8% of the mean value), and by over 0.1 eV in 7 of 12, and the other direction's by 0.13 eV on average (6% of the mean value), and by over 0.1 eV in 3 of 11. One ordered boundary or interface at 0 K isn't a real one, which is more disordered and has many routes. ", "lab_check": "Too few measurements could be compared to pass or fail our migration barriers in conducting compounds. The mean error of r²SCAN was 1.56 eV for 3 loosely measured activation energies of guests in films of TiN (205% of their size, with all of ours too high). Such measurements disagree widely, and a film may have open gaps between its grains.", "clean_boundary": {"method": "r²SCAN", "crystal": "fluorite", "sigma": 3, "disorientation_deg": 60.0, "energy_J_m2": 0.639, "excess_volume_A": 0.82, "work_of_separation_J_m2": 1.59, "roomiest_hole_radius_A": 2.51, "roomiest_hole_radius_in_the_bulk_A": 2.33, "repeat_in_coincidence_cells": 1, "found_by": "A search of 7,980 trials on interatomic potentials, ranked by the learned PET-MAD, varied the grains' slide, the boundary's number of atoms and its repeat, at the crystal's composition. r²SCAN relaxed the lowest candidates, and this is the lowest of those that ended soundly, or the simplest that ties with it."}, "in_the_perfect_crystal": [{"defect": "Cu in place of Si, with one Si vacancy", "searched": {"PET-MAD": {"starts": 109, "forms": 11, "paths": 34}, "r²SCAN": {"forms": 5, "paths": 2, "further_tops_looked_at": 5}}, "forms": [{"form": "A", "Cu": {"neighbours_A": {"Ni": [2.46, 2.46, 2.46, 2.46], "Si": [2.59, 2.6, 2.6, 2.61, 2.61, 2.61]}, "next_atom_beyond_those_A": 3.81, "Voronoi_volume_A3": 13.9, "from_the_nearest_Si_site_A": 0.0, "Bader_charge_e": 0.08}, "emptiest_Si_site_before_it_was_emptied": {"neighbours_A": {"Ni": [2.33, 2.33, 2.33, 2.33], "Si": [2.69, 2.69, 2.69, 2.69, 2.69, 2.69]}, "next_atom_beyond_those_A": 3.81, "Voronoi_volume_A3": 14.0}, "nearest_atom_to_that_site_now_A": 2.43, "Cu_to_that_A": 6.6, "over_the_lowest_form_eV": {"r²SCAN": 0.0}}, {"form": "B", "Cu": {"neighbours_A": {"Ni": [2.46, 2.46, 2.46, 2.47], "Si": [2.6, 2.6, 2.6, 2.62, 2.62, 2.62]}, "next_atom_beyond_those_A": 3.8, "Voronoi_volume_A3": 14.0, "from_the_nearest_Si_site_A": 0.01, "Bader_charge_e": 0.09}, "emptiest_Si_site_before_it_was_emptied": {"neighbours_A": {"Ni": [2.33, 2.33, 2.33, 2.33], "Si": [2.69, 2.69, 2.69, 2.69, 2.69, 2.69]}, "next_atom_beyond_those_A": 3.81, "Voronoi_volume_A3": 14.0}, "nearest_atom_to_that_site_now_A": 2.42, "Cu_to_that_A": 4.65, "over_the_lowest_form_eV": {"r²SCAN": 0.04}}, {"form": "C", "Cu": {"neighbours_A": {"Ni": [2.46, 2.46, 2.46, 2.46], "Si": [2.6, 2.6, 2.6, 2.61, 2.62, 2.62]}, "next_atom_beyond_those_A": 3.81, "Voronoi_volume_A3": 14.0, "from_the_nearest_Si_site_A": 0.01, "Bader_charge_e": 0.09}, "emptiest_Si_site_before_it_was_emptied": {"neighbours_A": {"Ni": [2.33, 2.33, 2.33, 2.33], "Si": [2.69, 2.69, 2.69, 2.69, 2.69, 2.69]}, "next_atom_beyond_those_A": 3.81, "Voronoi_volume_A3": 14.0}, "nearest_atom_to_that_site_now_A": 2.43, "Cu_to_that_A": 6.02, "over_the_lowest_form_eV": {"r²SCAN": 0.08}}, {"form": "D", "Cu": {"neighbours_A": {"Ni": [2.45, 2.45, 2.5, 2.5], "Si": [2.58, 2.58, 2.58, 2.58, 2.61]}, "next_atom_beyond_those_A": 3.78, "Voronoi_volume_A3": 15.3, "from_the_nearest_Si_site_A": 0.05, "Bader_charge_e": 0.08}, "emptiest_Si_site_before_it_was_emptied": {"neighbours_A": {"Ni": [2.33, 2.33, 2.33, 2.33], "Si": [2.69, 2.69, 2.69, 2.69, 2.69, 2.69]}, "next_atom_beyond_those_A": 3.81, "Voronoi_volume_A3": 14.0}, "nearest_atom_to_that_site_now_A": 2.43, "Cu_to_that_A": 2.74, "over_the_lowest_form_eV": {"r²SCAN": 0.66}}], "main_hops": [{"hop": 1, "between_forms": ["one that isn't listed", "D"], "atoms_that_move_A": [["Si", 2.54]], "Si_at_the_top": {"neighbours_A": {"Ni": [2.13, 2.19]}, "next_atom_beyond_those_A": 2.57, "Voronoi_volume_A3": 17.1, "Bader_charge_e": 0.57}, "top_over_the_lowest_form_eV": {"r²SCAN": 1.54}}, {"hop": 2, "between_forms": ["D", "D"], "atoms_that_move_A": [["Cu", 2.79]], "Cu_at_the_top": {"neighbours_A": {"Ni": [2.32, 2.32], "Si": [2.54, 2.54, 2.55, 2.55]}, "next_atom_beyond_those_A": 2.94, "Voronoi_volume_A3": 16.9, "Bader_charge_e": 0.17}, "top_over_its_two_ends_eV": {"r²SCAN": [0.99, 0.99]}, "top_over_the_lowest_form_eV": {"r²SCAN": 1.65}}], "lowest_route_in_any_direction": {"hops_in_a_repeat": 6, "repeat_A": 3.8, "highest_hop": 2, "migration_barrier_eV": {"r²SCAN": 1.65, "PBEsol": 1.57, "RPBE": 1.33}}}], "at_the_boundary": [{"defect": "Cu in place of Si, with one Si vacancy", "searched": {"PET-MAD": {"starts": 282, "forms": 50, "paths": 202}, "r²SCAN": {"forms": 4, "paths": 4, "further_tops_looked_at": 2}}, "forms": [{"form": "A", "Cu": {"height_A": 4.31, "neighbours_A": {"Ni": [2.43, 2.44, 2.44, 2.49], "Si": [2.53, 2.56, 2.58, 2.68, 2.7, 2.71]}, "next_atom_beyond_those_A": 3.75, "Voronoi_volume_A3": 14.1, "from_the_nearest_Si_site_A": 0.01, "Bader_charge_e": 0.09}, "emptiest_Si_site_before_it_was_emptied": {"height_A": 4.31, "neighbours_A": {"Ni": [2.23, 2.34, 2.34, 2.34], "Si": [2.68, 2.68, 2.68, 2.75, 2.75, 2.75]}, "next_atom_beyond_those_A": 3.81, "Voronoi_volume_A3": 14.1}, "nearest_atom_to_that_site_now_A": 2.01, "Cu_to_that_A": 3.8, "over_the_lowest_form_eV": {"r²SCAN": 0.0}}, {"form": "B", "Cu": {"height_A": 4.3, "neighbours_A": {"Ni": [2.42, 2.43, 2.44, 2.49], "Si": [2.54, 2.56, 2.58, 2.67, 2.68, 2.73]}, "next_atom_beyond_those_A": 3.75, "Voronoi_volume_A3": 14.1, "from_the_nearest_Si_site_A": 0.02, "Bader_charge_e": 0.1}, "emptiest_Si_site_before_it_was_emptied": {"height_A": 4.31, "neighbours_A": {"Ni": [2.23, 2.34, 2.34, 2.34], "Si": [2.68, 2.68, 2.68, 2.75, 2.75, 2.75]}, "next_atom_beyond_those_A": 3.81, "Voronoi_volume_A3": 14.1}, "nearest_atom_to_that_site_now_A": 2.02, "Cu_to_that_A": 3.8, "over_the_lowest_form_eV": {"r²SCAN": 0.02}}, {"form": "C", "Cu": {"height_A": 3.66, "neighbours_A": {"Si": [2.3, 2.43, 2.5, 2.52, 2.52, 2.53], "Ni": [2.51, 2.61, 2.62, 2.65, 2.66, 2.72]}, "next_atom_beyond_those_A": 4.23, "Voronoi_volume_A3": 12.5, "from_the_nearest_Si_site_A": 2.18, "Bader_charge_e": 0.08}, "emptiest_Si_site_before_it_was_emptied": {"height_A": 4.31, "neighbours_A": {"Ni": [2.23, 2.34, 2.34, 2.34], "Si": [2.68, 2.68, 2.68, 2.75, 2.75, 2.75]}, "next_atom_beyond_those_A": 3.81, "Voronoi_volume_A3": 14.1}, "nearest_atom_to_that_site_now_A": 2.17, "Cu_to_that_A": 2.26, "over_the_lowest_form_eV": {"r²SCAN": 0.85}}], "main_hops": [{"hop": 1, "between_forms": ["B", "C"], "atoms_that_move_A": [["Cu", 2.23]], "Cu_at_the_top": {"height_A": 3.78, "neighbours_A": {"Si": [2.28, 2.3, 2.35], "Ni": [2.37, 2.42, 2.42]}, "next_atom_beyond_those_A": 2.7, "Voronoi_volume_A3": 14.0, "Bader_charge_e": -0.01}, "top_over_its_two_ends_eV": {"r²SCAN": [1.13, 0.31]}, "top_over_the_lowest_form_eV": {"r²SCAN": 1.16}}, {"hop": 2, "between_forms": ["A", "B"], "atoms_that_move_A": [["Si", 2.66], ["Si", 2.64]], "Si_at_the_top": {"height_A": 4.65, "neighbours_A": {"Ni": [2.12, 2.13]}, "next_atom_beyond_those_A": 2.62, "Voronoi_volume_A3": 16.3, "Bader_charge_e": 0.7}, "top_over_its_two_ends_eV": {"r²SCAN": [1.47, 1.45]}, "top_over_the_lowest_form_eV": {"r²SCAN": 1.47}}], "lowest_route_along_[1-10]": {"hops_in_a_repeat": 5, "repeat_A": {"[1-10]": 1.9, "[11-2]": 3.3}, "highest_hop": 2, "migration_barrier_eV": {"r²SCAN": 1.47, "PBEsol": 1.28, "RPBE": 1.26}}, "lowest_route_along_[11-2]": {"hops_in_a_repeat": 5, "repeat_A": {"[1-10]": 1.9, "[11-2]": 3.3}, "highest_hop": 2, "migration_barrier_eV": {"r²SCAN": 1.47, "PBEsol": 1.28, "RPBE": 1.26}}}], "result": {"in the perfect crystal": {"migration_barrier_eV": {"r²SCAN": 1.65, "PBEsol": 1.57, "RPBE": 1.33}}, "along [1-10]": {"migration_barrier_eV": {"r²SCAN": 1.47, "PBEsol": 1.28, "RPBE": 1.26}}, "along [11-2]": {"migration_barrier_eV": {"r²SCAN": 1.47, "PBEsol": 1.28, "RPBE": 1.26}}, "segregation_energy_eV_negative_if_bound": {"r²SCAN": 2.15, "PBEsol": 1.74, "RPBE": 1.32}, "easiest_top_over_the_lowest_state_in_the_perfect_crystal_eV": {"r²SCAN": 3.62, "PBEsol": 3.02, "RPBE": 2.58}, "easiest_direction_less_the_perfect_crystal_eV": {"r²SCAN": -0.17, "PBEsol": -0.29, "RPBE": -0.07}, "agreement": "The methods agree on the sign. In r²SCAN, PBEsol and RPBE the migration barrier is lower along the boundary. They span 0.22 eV, or 76% of the largest.", "with_the_segregation_energy_counted": {"about": "That difference plus the segregation energy is the change in the activation energy of the flux that this defect carries, while it's dilute and in equilibrium with the perfect crystal. A strongly bound one soon fills its sites, and then gains less. Another defect may carry more.", "easiest_direction_less_the_perfect_crystal_eV": {"r²SCAN": 1.98, "PBEsol": 1.45, "RPBE": 1.25}, "agreement": "The methods agree on the sign. In r²SCAN, PBEsol and RPBE that flux has a higher activation energy along the boundary. They span 0.73 eV, or 37% of the largest."}, "log10_rates": {"about": "The common logarithm of (kT/h) exp(−E/kT), per second, with that migration barrier as E. The prefactor is assumed, and entropies and correlation are left out, so it may be off by a few powers of ten. It's for a defect that is already there.", "at_100_C": {"easiest direction": {"r²SCAN": -7.0, "PBEsol": -4.4, "RPBE": -4.1, "spread": 2.9}, "perfect crystal": {"r²SCAN": -9.4, "PBEsol": -8.3, "RPBE": -5.1, "spread": 4.3}}, "at_400_C": {"easiest direction": {"r²SCAN": 2.1, "PBEsol": 3.6, "RPBE": 3.7, "spread": 1.6}, "perfect crystal": {"r²SCAN": 0.8, "PBEsol": 1.4, "RPBE": 3.2, "spread": 2.4}}}}, "structures": {"of": "Cu in place of Si, with one Si vacancy, at the boundary, relaxed in r²SCAN", "cell_A": [[9.5214, -3.2983, 0.0], [7.6171, 6.5966, 0.0], [0.0, 0.0, 32.7343]], "boundary_at_z_A": 16.37, "symbols": "Si Si Si Si Si Si Si Si Si Si Si Si Si Si Ni Ni Ni Ni Ni Ni Ni Ni Ni Ni Ni Ni Ni Ni Ni Ni Ni Ni Ni Ni Ni Ni Ni Ni Ni Ni Ni Ni Ni Ni Ni Ni Ni Ni Ni Ni Ni Ni Ni Ni Ni Ni Ni Ni Ni Ni Ni Ni Ni Ni Ni Ni Ni Ni Ni Ni Ni Ni Ni Ni Ni Ni Ni Ni Ni Ni Ni Ni Ni Ni Si Si Si Si Si Si Si Si Si Si Si Si Si Si Si Si Si Si Si Si Si Si Si Si Si Si Si Si Si Si Si Si Si Si Si Si Si Si Si Si Si Si Si Si Si Si Si Si Si Si Si Si Si Si Si Si Si Si Si Si Si Si Si Si Si Si Si Si Si Si Si Si Si Si Si Si Si Si Si Si Si Si Si Si Si Si Si Si Si Si Si Si Si Si Si Si Si Si Si Si Si Si Si Si Si Si Si Si Si Si Si Si Si Si Si Si Si Si Si Si Si Si Si Si Cu", "lowest_form_A": [[1.9, 0.0, 1.2], [1.9, 0.0, 31.53], [5.71, 0.0, 1.2], [5.71, 0.0, 31.53], [7.62, 3.3, 1.2], [7.62, 3.3, 31.53], [9.52, 0.0, 1.2], [9.52, 0.0, 31.53], [11.43, 3.3, 1.2], [11.43, 3.3, 31.53], [13.33, -0.0, 1.2], [13.33, -0.0, 31.53], [15.23, 3.3, 1.2], [15.23, 3.3, 31.53], [1.9, 2.2, 2.09], [3.8, 1.1, 5.13], [1.93, -0.01, 8.25], [1.81, 2.25, 11.29], [3.79, 1.11, 14.55], [3.81, 1.1, 18.36], [1.91, 2.2, 21.41], [1.9, 0.0, 24.51], [3.81, 1.1, 27.59], [1.9, 2.2, 30.64], [5.71, 2.2, 2.09], [7.62, 1.1, 5.13], [5.7, 0.0, 8.2], [5.8, 2.27, 11.29], [7.62, 1.09, 14.28], [7.61, 1.09, 18.38], [5.71, 2.2, 21.42], [5.71, -0.0, 24.51], [7.62, 1.1, 27.59], [5.71, 2.2, 30.64], [7.62, 5.5, 2.09], [9.52, 4.4, 5.13], [7.62, 3.3, 8.21], [7.66, 5.52, 11.28], [9.49, 4.39, 14.29], [9.52, 4.39, 18.38], [7.62, 5.49, 21.43], [7.62, 3.3, 24.51], [9.52, 4.4, 27.59], [7.62, 5.5, 30.64], [9.52, 2.2, 2.09], [11.42, 1.09, 5.14], [9.5, -0.01, 8.22], [9.51, 2.18, 11.26], [11.4, 1.1, 14.29], [11.42, 1.1, 18.38], [9.52, 2.2, 21.42], [9.52, -0.0, 24.51], [11.42, 1.1, 27.59], [9.52, 2.2, 30.64], [11.43, 5.5, 2.1], [13.33, 4.39, 5.13], [11.43, 3.28, 8.18], [11.46, 5.37, 11.33], [13.32, 4.4, 14.07], [13.33, 4.39, 18.37], [11.43, 5.5, 21.42], [11.42, 3.3, 24.51], [13.33, 4.4, 27.59], [11.43, 5.5, 30.64], [13.33, 2.2, 2.1], [15.23, 1.09, 5.13], [13.33, -0.0, 8.24], [13.34, 2.17, 11.3], [15.22, 1.08, 14.28], [15.23, 1.1, 18.39], [13.33, 2.2, 21.42], [13.33, 0.0, 24.51], [15.23, 1.1, 27.59], [13.33, 2.2, 30.64], [15.24, 5.5, 2.1], [17.15, 4.39, 5.14], [15.24, 3.29, 8.2], [15.19, 5.49, 11.29], [17.14, 4.38, 14.28], [17.14, 4.39, 18.38], [15.24, 5.49, 21.42], [15.23, 3.3, 24.51], [17.14, 4.4, 27.59], [15.23, 5.5, 30.64], [3.81, 1.1, 2.68], [1.9, 2.19, 4.32], [1.91, -0.0, 5.88], [3.81, 1.1, 7.45], [1.9, 2.19, 9.01], [2.0, 0.03, 10.64], [1.94, 2.17, 13.7], [1.85, -0.03, 15.14], [1.9, -0.01, 17.52], [1.9, 2.19, 18.96], [3.81, 1.1, 20.6], [1.91, -0.0, 22.15], [1.91, 2.2, 23.73], [3.81, 1.1, 25.28], [1.9, 0.0, 26.87], [1.9, 2.2, 28.4], [3.81, 1.1, 30.06], [7.62, 1.1, 2.67], [5.71, 2.19, 4.32], [5.71, -0.0, 5.86], [7.61, 1.1, 7.44], [5.72, 2.18, 9.01], [5.66, 0.03, 10.63], [7.62, 1.08, 12.05], [5.66, 2.16, 13.71], [5.74, -0.06, 15.08], [5.72, -0.02, 17.48], [5.71, 2.19, 18.96], [7.62, 1.1, 20.62], [5.71, -0.0, 22.15], [5.71, 2.2, 23.74], [7.62, 1.1, 25.28], [5.71, -0.0, 26.87], [5.71, 2.2, 28.4], [7.62, 1.1, 30.06], [9.52, 4.4, 2.67], [7.62, 5.49, 4.33], [7.62, 3.3, 5.86], [9.53, 4.4, 7.45], [7.62, 5.51, 8.99], [7.64, 3.33, 10.55], [9.53, 4.38, 12.05], [7.59, 5.48, 13.71], [7.59, 3.28, 15.13], [7.62, 3.3, 17.51], [7.62, 5.49, 18.97], [9.52, 4.39, 20.62], [7.62, 3.3, 22.15], [7.62, 5.5, 23.74], [9.52, 4.4, 25.28], [7.62, 3.3, 26.87], [7.61, 5.5, 28.4], [9.52, 4.4, 30.06], [11.42, 1.1, 2.68], [9.52, 2.2, 4.33], [9.52, -0.0, 5.87], [11.42, 1.08, 7.45], [9.54, 2.2, 8.98], [9.47, -0.01, 10.56], [11.42, 1.12, 12.05], [9.51, 2.2, 13.69], [9.52, -0.02, 15.11], [9.51, -0.01, 17.5], [9.52, 2.19, 18.96], [11.43, 1.1, 20.62], [9.52, -0.0, 22.15], [9.52, 2.2, 23.74], [11.42, 1.1, 25.28], [9.52, -0.0, 26.87], [9.52, 2.2, 28.4], [11.42, 1.1, 30.06], [13.33, 4.4, 2.67], [11.43, 5.5, 4.33], [11.43, 3.29, 5.85], [13.33, 4.39, 7.45], [11.46, 5.47, 9.04], [11.45, 3.26, 10.56], [11.39, 5.58, 13.7], [11.44, 3.33, 15.06], [11.43, 3.3, 17.47], [11.43, 5.49, 18.96], [13.33, 4.4, 20.61], [11.42, 3.3, 22.15], [11.43, 5.5, 23.73], [13.33, 4.4, 25.28], [11.42, 3.3, 26.87], [11.42, 5.5, 28.4], [13.33, 4.4, 30.06], [15.23, 1.1, 2.68], [13.33, 2.19, 4.33], [13.33, -0.01, 5.88], [15.23, 1.09, 7.45], [13.34, 2.2, 9.01], [13.33, -0.07, 10.63], [15.26, 1.14, 12.04], [13.31, 2.17, 13.68], [13.31, 0.06, 15.14], [13.33, 0.01, 17.51], [13.32, 2.2, 18.97], [15.23, 1.1, 20.62], [13.33, -0.0, 22.15], [13.33, 2.2, 23.74], [15.23, 1.1, 25.28], [13.33, 0.0, 26.87], [13.33, 2.2, 28.4], [15.23, 1.1, 30.06], [17.14, 4.4, 2.68], [15.24, 5.49, 4.33], [15.24, 3.29, 5.86], [17.15, 4.38, 7.46], [15.19, 5.49, 9.01], [15.22, 3.3, 10.57], [17.1, 4.41, 12.04], [15.26, 5.5, 13.67], [15.19, 3.31, 15.07], [15.22, 3.3, 17.48], [15.23, 5.48, 18.97], [17.14, 4.39, 20.62], [15.24, 3.3, 22.16], [15.24, 5.5, 23.74], [17.14, 4.4, 25.28], [15.23, 3.3, 26.87], [15.23, 5.5, 28.4], [17.14, 4.4, 30.06], [3.81, 1.09, 12.06]], "top_of_the_easiest_route_A": [[1.9, 0.0, 1.2], [1.9, 0.0, 31.53], [5.71, 0.0, 1.2], [5.71, 0.0, 31.53], [7.62, 3.3, 1.2], [7.62, 3.3, 31.53], [9.52, 0.0, 1.2], [9.52, 0.0, 31.53], [11.43, 3.3, 1.2], [11.43, 3.3, 31.53], [13.33, 0.0, 1.2], [13.33, 0.0, 31.53], [15.23, 3.3, 1.2], [15.23, 3.3, 31.53], [1.9, 2.2, 2.09], [3.8, 1.1, 5.14], [1.89, 0.01, 8.18], [1.77, 2.25, 11.27], [3.86, 1.11, 14.62], [3.84, 1.07, 18.36], [1.94, 2.18, 21.43], [1.93, -0.01, 24.51], [3.82, 1.09, 27.6], [1.91, 2.2, 30.64], [5.71, 2.2, 2.09], [7.6, 1.1, 5.12], [5.7, 0.02, 8.21], [5.72, 2.3, 11.29], [7.64, 1.07, 14.28], [7.66, 1.09, 18.39], [5.74, 2.18, 21.42], [5.74, -0.01, 24.51], [7.63, 1.09, 27.6], [5.71, 2.2, 30.64], [7.61, 5.5, 2.09], [9.5, 4.4, 5.11], [7.59, 3.31, 8.18], [7.51, 5.57, 11.24], [9.64, 4.35, 14.02], [9.57, 4.38, 18.38], [7.65, 5.48, 21.43], [7.64, 3.29, 24.51], [9.53, 4.39, 27.6], [7.62, 5.5, 30.64], [9.52, 2.2, 2.09], [11.41, 1.08, 5.12], [9.5, -0.02, 8.18], [9.35, 2.07, 11.23], [11.45, 1.07, 14.29], [11.47, 1.08, 18.39], [9.56, 2.19, 21.43], [9.55, -0.01, 24.51], [11.44, 1.09, 27.6], [9.52, 2.2, 30.64], [11.42, 5.5, 2.09], [13.33, 4.41, 5.12], [11.41, 3.3, 8.11], [11.42, 5.6, 11.3], [13.39, 4.41, 14.3], [13.37, 4.37, 18.39], [11.46, 5.48, 21.42], [11.45, 3.29, 24.51], [13.34, 4.39, 27.6], [11.43, 5.5, 30.64], [13.33, 2.2, 2.09], [15.21, 1.1, 5.13], [13.3, -0.01, 8.24], [13.23, 2.21, 11.38], [15.28, 1.1, 14.3], [15.29, 1.07, 18.38], [13.37, 2.18, 21.43], [13.35, -0.01, 24.52], [15.25, 1.09, 27.6], [13.33, 2.2, 30.64], [15.24, 5.5, 2.08], [17.12, 4.39, 5.12], [15.21, 3.29, 8.22], [15.14, 5.5, 11.26], [17.18, 4.37, 14.26], [17.19, 4.37, 18.39], [15.27, 5.48, 21.42], [15.26, 3.29, 24.51], [17.15, 4.39, 27.6], [15.24, 5.5, 30.64], [3.81, 1.1, 2.68], [1.89, 2.19, 4.33], [1.89, 0.0, 5.86], [3.8, 1.09, 7.46], [1.88, 2.18, 9.0], [1.88, 0.01, 10.6], [1.99, 2.16, 13.72], [1.9, -0.09, 15.08], [1.93, -0.04, 17.48], [1.95, 2.18, 18.97], [3.84, 1.08, 20.61], [1.94, -0.01, 22.16], [1.93, 2.19, 23.74], [3.83, 1.09, 25.29], [1.92, -0.01, 26.87], [1.92, 2.19, 28.41], [3.81, 1.1, 30.06], [7.61, 1.1, 2.67], [5.7, 2.2, 4.33], [5.7, 0.0, 5.87], [7.61, 1.12, 7.45], [5.71, 2.22, 9.0], [5.63, 0.09, 10.59], [7.52, 1.08, 12.05], [5.7, 2.17, 13.73], [5.81, -0.03, 15.18], [5.77, -0.03, 17.54], [5.76, 2.17, 18.97], [7.66, 1.09, 20.62], [5.75, -0.02, 22.16], [5.74, 2.19, 23.74], [7.64, 1.09, 25.28], [5.72, -0.01, 26.87], [5.72, 2.19, 28.41], [7.62, 1.1, 30.06], [9.52, 4.4, 2.66], [7.59, 5.49, 4.33], [7.6, 3.3, 5.85], [9.51, 4.4, 7.45], [7.63, 5.5, 8.98], [7.61, 3.37, 10.56], [10.72, 3.64, 11.72], [7.65, 5.47, 13.62], [7.7, 3.3, 15.04], [7.68, 3.28, 17.46], [7.66, 5.47, 18.97], [9.56, 4.38, 20.62], [7.65, 3.28, 22.16], [7.64, 5.49, 23.74], [9.54, 4.39, 25.28], [7.63, 3.29, 26.87], [7.63, 5.49, 28.41], [9.52, 4.4, 30.06], [11.42, 1.1, 2.67], [9.51, 2.2, 4.33], [9.5, -0.01, 5.85], [11.41, 1.1, 7.45], [9.53, 2.23, 8.98], [9.43, -0.04, 10.51], [11.34, 1.11, 12.03], [9.54, 2.13, 13.67], [9.56, -0.05, 15.12], [9.56, -0.02, 17.51], [9.56, 2.18, 18.97], [11.46, 1.09, 20.63], [9.56, -0.01, 22.16], [9.55, 2.19, 23.74], [11.45, 1.09, 25.29], [9.53, -0.01, 26.87], [9.53, 2.19, 28.41], [11.43, 1.1, 30.06], [13.33, 4.4, 2.66], [11.41, 5.5, 4.33], [11.41, 3.3, 5.82], [13.3, 4.4, 7.45], [11.39, 5.45, 9.03], [13.27, 4.42, 12.05], [11.52, 5.61, 13.72], [11.46, 3.3, 15.09], [11.46, 3.28, 17.49], [11.46, 5.47, 18.97], [13.37, 4.38, 20.63], [11.46, 3.29, 22.16], [11.45, 5.49, 23.74], [13.35, 4.39, 25.29], [11.44, 3.29, 26.87], [11.44, 5.49, 28.41], [13.33, 4.4, 30.06], [15.23, 1.1, 2.68], [13.31, 2.2, 4.33], [13.31, -0.0, 5.88], [15.18, 1.1, 7.46], [13.24, 2.22, 9.05], [13.26, -0.01, 10.62], [15.2, 1.15, 12.05], [13.37, 2.2, 13.76], [13.35, 0.06, 15.17], [13.37, -0.01, 17.53], [13.38, 2.18, 18.98], [15.27, 1.08, 20.62], [13.37, -0.02, 22.16], [13.36, 2.19, 23.74], [15.26, 1.09, 25.29], [13.34, -0.01, 26.87], [13.34, 2.19, 28.41], [15.24, 1.1, 30.06], [17.13, 4.4, 2.67], [15.22, 5.5, 4.32], [15.21, 3.3, 5.87], [17.11, 4.38, 7.44], [15.2, 5.49, 8.97], [15.11, 3.3, 10.56], [17.07, 4.41, 12.02], [15.28, 5.47, 13.67], [15.29, 3.3, 15.13], [15.29, 3.28, 17.51], [15.28, 5.47, 18.98], [17.18, 4.38, 20.62], [15.27, 3.28, 22.16], [15.26, 5.49, 23.74], [17.16, 4.39, 25.29], [15.25, 3.29, 26.87], [15.24, 5.49, 28.41], [17.14, 4.4, 30.06], [3.76, 1.21, 12.16]]}, "run_times": ["search for forms and paths on the learned potential PET-MAD (209 atoms): 2,635 s on 16 vCPUs (Intel Xeon).", "r²SCAN relaxations of forms, paths and saddles in the DFT code, 6 runs (209 atoms): 13 to 81 s each on one H100.", "force constants on the learned potential PET-MAD, from which DFT's optimiser starts, 4 runs (209 atoms): 69 to 258 s each on 8 vCPUs (AMD EPYC, Intel Xeon).", "search for forms and paths on the learned potential PET-MAD, 11 runs (95 to 209 atoms): 3 to 1,680 s each on 8 vCPUs (AMD EPYC, Intel Xeon).", "r²SCAN single point, with a search for lower electronic states, in the DFT code, 7 runs (209 to 324 atoms): 52 to 67 s each on one H100.", "PBEsol stresses of the perfect crystal, for its lattice, in the DFT code (3 atoms): 6 s on 16 vCPUs (AMD EPYC).", "PBEsol single point, with a search for lower electronic states, in the DFT code, 3 runs (209 atoms): 26 to 27 s each on one H100.", "RPBE stresses of the perfect crystal, for its lattice, in the DFT code (3 atoms): 6 s on 16 vCPUs (AMD EPYC).", "RPBE single point, with a search for lower electronic states, in the DFT code, 3 runs (209 atoms): 27 s each on one H100.", "r²SCAN single point, with a search for lower electronic states, in the DFT code (210 atoms): 57 s on one H200.", "PBEsol single point, with a search for lower electronic states, in the DFT code (210 atoms): 40 s on one H200.", "RPBE single point, with a search for lower electronic states, in the DFT code (210 atoms): 25 s on one H200.", "r²SCAN relaxations of forms, paths and saddles in the DFT code, 9 runs (95 atoms): 88 to 507 s each on 8 vCPUs (AMD EPYC 9755, Intel Xeon, Intel Xeon Platinum 8488C).", "r²SCAN single point, with a search for lower electronic states, in the DFT code, 8 runs (95 to 96 atoms): 488 to 702 s each on 8 vCPUs (AMD EPYC, AMD EPYC 9755).", "PBEsol single point, with a search for lower electronic states, in the DFT code, 4 runs (95 to 96 atoms): 212 to 385 s each on 8 vCPUs (AMD EPYC).", "RPBE single point, with a search for lower electronic states, in the DFT code, 4 runs (95 to 96 atoms): 197 to 240 s each on 8 vCPUs (AMD EPYC, AMD EPYC 9755).", "r²SCAN relaxation (95 atoms): 60 s on 8 vCPUs (AMD EPYC 9755).", "r²SCAN relaxation (323 atoms): 14 s on one H100."]}